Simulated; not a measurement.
{"formula": "Sm3Co2Ge4", "space_group": "C2/m", "property": "plasma frequency and Fermi velocity", "method": {"name": "r²SCAN", "program": "Our DFT code and BoltzTraP2 26.3.1", "known_error": "In our tests on 28 metals, its plasma frequencies missed the measured ones by 13% in the median and were mostly too high, most of all in the magnets Fe and FeSn, at 1.7 and 2.6 times the measured."}, "notes": ["BoltzTraP2 interpolated the bands from 2466 irreducible k-points. The sums over the Fermi surface are at 300 K, without spin–orbit coupling, averaged over magnetic domains. The plasma frequency is Drude's, unscreened. All electrons are taken to have one mean free path λ, which isn't calculated. Correlations that make electrons heavier are left out.", "These are the figures of the magnetic order that is given, and can change much with that order.", "The remaining notes are on the crystal's structure and ground state.", "Sm is calculated as trivalent, with its 4f electrons held in the core, so their moment and levels are left out. Its PAW file is pslibrary's, regenerated with an added f projector that was set by agreement with VASP.", "r²SCAN puts the magnetic metals Cr, Fe and Co too low in energy beside many of their compounds, so one that has been made can seem unstable, most of all where that element is among its competing phases.", "A non-collinear magnetic order, of which none was calculated, may be lower.", "r²SCAN can give a metal moments that are too large, or that the real one lacks, and can choose the wrong order."], "caution": "The crystal's structure or ground state is in some doubt; see the notes after the results.", "structure": {"cell": {"a": 10.876, "b": 4.194, "c": 8.18, "beta": 107.94}, "sites": [["Sm", "2a", 0, 0, 0], ["Sm", "4i", 0.3774, 0, 0.3096], ["Co", "4i", 0.3087, 0, 0.6352], ["Ge", "4i", 0.1031, 0, 0.399], ["Ge", "4i", 0.2882, 0, 0.9203]], "relaxed_in": "r²SCAN", "starting_structure": "a calculated one from the Materials Project"}, "values": {"plasma_frequency_eV": 2.11, "rms_fermi_velocity_1e5_m_per_s": 2.7, "resistivity_times_mean_free_path_1e-16_ohm_m2": 32.4, "lowest_plasma_frequency_eV": 1.59, "highest_plasma_frequency_eV": 2.47, "resistivity_times_mean_free_path_along_best_axis_1e-16_ohm_m2": 24.4, "resistivity_times_mean_free_path_along_worst_axis_1e-16_ohm_m2": 52.3}, "ground_state": {"method": "r²SCAN", "program": "our DFT code", "energy_above_hull_meV_per_atom": 27, "magnetic_order_without_4f_moments": "antiferromagnetic"}, "notes_on_the_results": {"notes": ["The plasma frequency is 2.47 eV at 16° from a, 2.16 along b and 1.59 at 16° from the normal to the ab plane, with a root mean square of 2.11. On their own k-mesh, these sums have 0.46 states per eV and atom at the Fermi level.", "The resistivity times λ is 24.4 × 10⁻¹⁶ Ω m² at 16° from a, 30.8 along b and 52.3 at 16° from the normal to the ab plane, with a harmonic mean of 32.4.", "The remaining notes are on the crystal's structure and ground state.", "In its magnetic order, a distortion shifts atoms by up to 0.01 Å, which is averaged out in the structure that is given."]}, "run_times": {"this_property": ["Our DFT code, r²SCAN single point with band energies, 12 runs (18 atoms, 288 k-points, spin-polarised): from 72 s (bands at 122 k-points) to 4.1 min (bands at 493 k-points) on 16 vCPUs (AMD EPYC), summing to 31 min.", "BoltzTraP2, band interpolation and Boltzmann transport, 4 runs (18 atoms, 14 bands): from 3 s (122 irreducible k-points) to 25 s (2,466 irreducible k-points) on 4 vCPUs, summing to 38 s.", "Together these used 8.3 vCPU-hours."]}}